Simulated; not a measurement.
{"formula": "K3LiP2O7", "space_group": "C222_1", "property": "band gap under pressure", "method": {"name": "r²SCAN, from cells of slightly less and more volume with the shape and atoms relaxed, at 0 K", "program": "dft", "known_error": "In our tests of r²SCAN on nine mostly stiff crystals without moments, the gap's dE/d ln V was on average 1.0 eV from the measured one and its dE/dP 7 meV per GPa, though a soft crystal's error per GPa can be many times that."}, "notes": ["The remaining notes are on the crystal's structure and ground state.", "The gap in r²SCAN is typically 20 to 30% too narrow, by our tests."], "values": {"gap_slope_with_pressure_meV_per_GPa": 129, "gap_slope_with_log_volume_eV": -5.68, "least_direct_gap_slope_with_log_volume_eV": -5.78, "hydrostatic_bulk_modulus_GPa": 43.9}, "structure": {"cell": {"a": 6.051, "b": 9.304, "c": 13.319}, "sites": [["K", "4a", 0.1345, 0, 0], ["K", "8c", 0.1201, 0.3437, 0.1234], ["Li", "4b", 0, 0.9892, 0.25], ["P", "8c", 0.134, 0.3078, 0.8447], ["O", "4b", 0, 0.6223, 0.25], ["O", "8c", 0.0192, 0.3235, 0.5659], ["O", "8c", 0.1577, 0.1001, 0.3523], ["O", "8c", 0.1865, 0.1521, 0.8187]], "relaxed_in": "r²SCAN", "starting_structure": "a calculated one from the Materials Project"}, "ground_state": {"method": "r²SCAN", "program": "dft", "energy_above_hull_meV_per_atom": 0, "band_gap_eV": 5.79, "magnetic_order": "none"}, "notes_on_the_results": {"notes": ["With 2% less and more volume (steps of 0.02 in ln V), and the shape and atoms relaxed, the pressure changes by +0.92 and −0.83 GPa, which is a bulk modulus of 43.9 GPa. Each 1% of volume changes a by 0.31%, b by 0.34% and c by 0.34%.", "The r²SCAN gap changes by +114 meV when squeezed and by −113 meV when stretched, so dE/d ln V is −5.68 eV and dE/dP is 129.5 meV per GPa.", "The least direct gap changes by +116 meV when squeezed and by −115 meV when stretched, so its dE/d ln V is −5.78 eV and its dE/dP is 131.8 meV per GPa."]}, "run_times": {"this_property": ["r²SCAN relaxation in a fixed cell, 6 runs (26 atoms, 96 k-points): from 22 s (2 steps) to 55 s (5 steps) on 16 vCPUs (AMD EPYC), summing to 3.4 min.", "r²SCAN single point with band energies, 3 runs (26 atoms, 24 k-points): from 11 s (bands at 22 k-points) to 19 s (bands at 34 k-points) on 16 vCPUs (AMD EPYC), summing to 43 s.", "Together these used 65 vCPU-minutes."]}}